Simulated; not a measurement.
{"formula": "La7S", "space_group": "Cmcm", "property": "electric field gradients and quadrupole couplings", "method": {"name": "r²SCAN", "program": "dft", "known_error": "These runs use the DFT code's usual PAW data, as the ground state did."}, "notes": ["The gradients are for atoms at rest. Vzz is the tensor's principal value of largest size. A coupling is the size of eQVzz/h, for the isotope's tabulated quadrupole moment Q (Stone, IAEA, INDC(NDS)-0833, 2021). A site's number counts its element's sites in the structure's order.", "The gradients are those of the magnetic state, whose order, uneven filling of the orbitals or slight distortion can give a site a gradient or an asymmetry that the structure's symmetry forbids. Where it makes a site's atoms differ, the largest is given. An NQR line leaves out the hyperfine field of that order, which would split it.", "The remaining notes are on the crystal's structure and ground state.", "r²SCAN can give a metal moments that are too large, or that the real one lacks, and can choose the wrong order."], "caution": "Some of these results are doubtful; see the notes after them.", "structure": {"cell": {"a": 3.925, "b": 12.67, "c": 22.47}, "sites": [["La", "4c", 0, -0.0201, 0.25], ["La", "8f", 0, 0.1365, 0.0306], ["La", "8f", 0, 0.3026, 0.6658], ["La", "8f", 0, 0.4207, 0.1114], ["S", "4c", 0, 0.3047, 0.25]], "relaxed_in": "r²SCAN", "starting_structure": "a guess, made by putting other elements into a known structure and scaling its cell"}, "values": {"sites": {"La1": {"Vzz_1e21_V_per_m2": 8.44, "asymmetry": 0.69, "Vzz_axis": "along c", "isotope": "139La", "quadrupole_coupling_size_MHz": 42.1, "highest_NQR_line_MHz": 8.55}, "La2": {"Vzz_1e21_V_per_m2": -2.68, "asymmetry": 0.34, "Vzz_axis": "along a (towards a neighbouring La)", "isotope": "139La", "quadrupole_coupling_size_MHz": 13.3, "highest_NQR_line_MHz": 2.82}, "La3": {"Vzz_1e21_V_per_m2": 10.5, "asymmetry": 0.07, "Vzz_axis": "at 89° to its shortest bond (to S)", "isotope": "139La", "quadrupole_coupling_size_MHz": 52.3, "highest_NQR_line_MHz": 11.2}, "La4": {"Vzz_1e21_V_per_m2": 2.65, "asymmetry": 0.88, "Vzz_axis": "at 33° to its shortest bond (to S)", "isotope": "139La", "quadrupole_coupling_size_MHz": 13.2, "highest_NQR_line_MHz": 2.59}, "S": {"Vzz_1e21_V_per_m2": 1.41, "asymmetry": 0.87, "isotope": "33S", "quadrupole_coupling_size_MHz": 2.36, "highest_NQR_line_MHz": 1.32}}}, "ground_state": {"method": "r²SCAN", "program": "dft", "energy_above_hull_meV_per_atom": null, "magnetic_order": "ferrimagnetic", "kind_of_order_is_decided_in_this_method": false}, "notes_on_the_results": {"notes": ["At S, a coarser mesh of k-points may change the gradient by up to a quarter, or by 0.04 × 10²¹ V/m² where it is small.", "Where the asymmetry is near 1, Vzz's sign and axis say little.", "The remaining notes are on the crystal's structure and ground state.", "The crystal's relaxation moved far from the starting structure.", "The magnetic order is undecided, since a rougher run with opposed spins, which are slight within the atomic spheres, ended near or below parallel spins and wasn't followed up.", "We don't give the energy above the hull, which is in doubt."]}, "run_times": {"this_property": ["r²SCAN single point with electric field gradients (16 atoms, 384 k-points, spin-polarised): 6.7 min on 16 vCPUs (Intel Xeon).", "r²SCAN single point with electric field gradients on a coarser k-mesh as a check (16 atoms, 216 k-points, spin-polarised): 3.6 min on 16 vCPUs (Intel Xeon).", "Together these used 2.7 vCPU-hours."]}}